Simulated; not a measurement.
{"formula": "Th2IrBr2", "space_group": "R-3m", "property": "plasma frequency and Fermi velocity", "method": {"name": "r²SCAN+rVV10", "program": "The DFT code and BoltzTraP2 26.3.1", "known_error": "In our tests on 28 metals, its plasma frequencies missed the measured ones by 13% in the median and were mostly too high, most of all in the magnets Fe and FeSn, at 1.7 and 2.6 times the measured."}, "notes": ["BoltzTraP2 interpolated the bands from 1128 irreducible k-points. The sums over the Fermi surface are at 300 K, without spin–orbit coupling. The plasma frequency is Drude's, unscreened. All electrons are taken to have one mean free path λ, which isn't calculated. Correlations that make electrons heavier are left out."], "structure": {"cell": {"a": 4.127, "c": 30.873}, "sites": [["Th", "6c", 0, 0, 0.384], ["Ir", "3a", 0, 0, 0], ["Br", "6c", 0, 0, 0.2159]], "relaxed_in": "r²SCAN+rVV10", "starting_structure": "a calculated one from the Alexandria database"}, "values": {"plasma_frequency_eV": 2.41, "rms_fermi_velocity_1e5_m_per_s": 3.49, "resistivity_times_mean_free_path_1e-16_ohm_m2": 29.9, "lowest_plasma_frequency_eV": 0.44, "highest_plasma_frequency_eV": 2.94, "resistivity_times_mean_free_path_along_best_axis_1e-16_ohm_m2": 20.2, "resistivity_times_mean_free_path_along_worst_axis_1e-16_ohm_m2": 796}, "ground_state": {"method": "r²SCAN+rVV10", "program": "dft", "energy_above_hull_meV_per_atom": 0, "magnetic_order": "none"}, "notes_on_the_results": {"notes": ["The plasma frequency is 2.94 eV in the ab plane and 0.44 along c, with a root mean square of 2.41. On their own k-mesh, these sums have 0.56 states per eV and atom at the Fermi level.", "The resistivity times λ is 20.2 × 10⁻¹⁶ Ω m² in the ab plane and 796 along c, with a harmonic mean of 29.9."]}, "run_times": {"this_property": ["r²SCAN+rVV10 single point with band energies (5 atoms, 392 k-points, bands at 66 k-points): 8 s on 4 vCPUs (AMD EPYC).", "r²SCAN+rVV10 single point with band energies, 6 runs (5 atoms, 392 k-points): from 7 s (bands at 169 k-points) to 15 s (bands at 320 k-points) on 16 vCPUs (Intel Xeon), summing to 63 s.", "BoltzTraP2, band interpolation and Boltzmann transport, 4 runs (5 atoms, 3 bands): from 2 s (66 irreducible k-points) to 11 s (1,128 irreducible k-points) on 4 vCPUs (AMD EPYC), summing to 18 s.", "Together these used 19 vCPU-minutes."]}}